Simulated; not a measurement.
{"material": "amorphous SiO₂/largely crystalline HfO₂ with an oxide layer of 75% Tb and 25% Ca", "family": "dipole layers between amorphous silica and largely crystalline hafnia", "design": {"dopant": "Tb", "codopant": "Ca", "share": 25}, "added_cations_1e14_per_cm2": {"Ca": 1.81, "Tb": 5.44}, "method": "Learned potentials made this structure. NEP89 quenched the two films, and PET-MAD relaxed them, and then, with every mass set to 25 u, melted the middle of the stack at 5000 K, held it at 3200 K for 4.5 ps, cooled it to 1400 K in 9 ps and then to 100 K, and relaxed it. r²SCAN in our DFT code at 500 eV (PAW, Γ point, dipole correction) then relaxed it for up to 12 steps, towards 0.12 eV/Å. Atoms tagged 0 stayed where the potentials put them, and those tagged 2 moved as one body. The undoped stacks' and crystalline oxides' values were calculated beforehand in our DFT code, with the same PAW files. A threshold shift is the vacuum step of a blank, which is the same stack with a layer of HfO₂, less this stack's. The learned potential is poor for open 4f shells, so it melted Y in place of Tb, and only the DFT relaxation tells the two apart. There Tb is trivalent, with its 4f electrons held in the core, so their levels are left out of the gap.", "check_against_measurements": "This method missed its check: for six elements, differences between mean shifts were 0.32 V off, where 0.25 was allowed and predicting no change gives 0.44. That supports a large change's direction, and not its size. The other quantities are unchecked. No measured shift was compared for Ca. No measured shift was compared for Tb.", "limits": "There is no silicon channel, gate metal or fixed charge, and the layer was put at the interface by hand. The potentials have no explicit long-range electrostatics. PET-MAD's energies favour large dipoles more than r²SCAN's do, so it probably exaggerates differences between layers. The slab's free faces can set its gap. The melt's height is fixed by an assumed volume for each oxide, which the added thickness mostly repeats.", "note": "This is one small glass. Its step scatters from glass to glass by 0.6 to 1.2 V, depending on the layer, so only the mean of many is a prediction. A state's shares are as our DFT code divides it among the atoms, and another division would give other shares.", "caution": "Some of these results are doubtful; see the notes after them.", "zero_of_the_shifts": "The blank only adds HfO₂ to HfO₂, which should shift nothing, yet its vacuum step lies 0.26 ± 0.05 V from that of the stack with no layer, for an unknown cause. So the zero of these shifts is unsure by about that much, and those from the blank were mostly more negative than the measured ones.", "threshold_shift_of_all_cells_V": {"mean": -0.544, "standard_error": 0.074, "cells": 127, "mean_from_the_stack_with_no_layer": -0.282}, "r2SCAN": {"vacuum_step_hafnia_less_silica_eV": -2.379, "slab_gap_eV": 3.459, "highest_filled_state_shares": {"O": 0.94, "Si": 0.04, "Hf": 0.0, "Tb": 0.0, "Ca": 0.02}, "lowest_empty_state_shares": {"O": 0.39, "Si": 0.0, "Hf": 0.61, "Tb": 0.0, "Ca": 0.0}, "threshold_shift_V": 0.719, "largest_force_left_eV_per_angstrom": 0.717, "dopants": {"Ca": {"effective_coordination_number": 4.61, "oxygen_bond_angstrom": 2.332, "share_of_its_oxygens_on_Si": 0.6, "share_of_its_oxygens_on_Hf": 0.5}, "Tb": {"effective_coordination_number": 5.55, "oxygen_bond_angstrom": 2.298, "share_of_its_oxygens_on_Si": 0.39, "share_of_its_oxygens_on_Hf": 0.71}}, "Si_O_Si_bridges": 41, "oxygens_on_one_Si": 15, "O_O_bonds": 0}, "structure_from_the_learned_potentials": {"cell_angstrom": [10.5, 10.5, 29.0], "elements": "O O O O O O Si O O O O Si O Si O O O O O O Si Si O O O Si O O Si Si O O Si O O O Si Si O O O Si O Si O Si O O O O O Si Si Si O O Si Si O Si O Si O Si O O O Si O O O Si O Hf Hf O O Hf O Hf Hf O O Hf O O Hf O O O O O Hf Hf Hf O O O O O O Hf O Hf O O O Hf O Hf O Hf Hf Hf O O Hf O O O O O O Hf O O O O O O O O Hf O O O Hf Hf O O Hf Hf O O O O O O O Tb O O Ca Tb Tb Ca O O O Tb Tb Tb O", "tags": "0111001010010010101010111001010000101100101101000110011100100100110111011222112211222222211111112221222212221112211111212111122211211221212221111111111111111111111", "positions_angstrom": [[5.513, 0.102, 5.607], [9.712, 0.548, 9.826], [2.191, 5.321, 13.147], [6.036, 7.214, 10.687], [1.048, 9.253, 6.371], [4.401, 6.578, 8.496], [4.316, 3.72, 9.745], [0.268, 1.223, 5.566], [6.617, 9.175, 12.432], [9.171, 1.807, 7.552], [7.974, 6.078, 5.438], [6.646, 0.102, 11.712], [6.774, 4.021, 6.416], [9.333, 6.546, 8.18], [8.157, 0.608, 11.878], [2.059, 8.61, 8.684], [9.545, 8.877, 11.301], [5.366, 3.629, 8.498], [9.353, 6.697, 9.808], [2.837, 3.448, 9.058], [5.07, 7.715, 9.462], [8.251, 4.642, 6.217], [4.297, 5.002, 10.652], [8.024, 6.96, 12.203], [5.654, 0.987, 12.626], [6.03, 10.327, 8.621], [4.247, 4.987, 6.453], [6.338, 0.131, 10.15], [10.263, 1.562, 8.705], [2.441, 8.582, 10.289], [8.074, 7.434, 7.625], [4.642, 2.486, 6.199], [9.298, 1.867, 5.932], [9.106, 3.44, 5.495], [0.919, 2.034, 14.384], [2.879, 0.58, 6.106], [5.839, 8.004, 18.51], [1.451, 5.927, 11.811], [4.71, 0.629, 8.081], [7.489, 8.835, 5.511], [9.165, 3.046, 13.2], [4.408, 0.924, 6.491], [0.006, 6.568, 12.266], [10.023, 1.775, 13.548], [7.22, 0.104, 7.568], [5.109, 2.52, 12.386], [5.75, 8.758, 8.384], [9.016, 5.047, 7.606], [2.831, 7.26, 6.55], [1.837, 2.396, 11.305], [1.885, 9.801, 11.126], [1.318, 0.357, 6.487], [1.547, 7.996, 7.277], [1.558, 3.387, 10.104], [2.197, 7.174, 11.091], [1.171, 4.855, 10.665], [7.268, 7.373, 6.192], [4.265, 6.544, 6.874], [4.212, 8.027, 18.281], [5.257, 3.793, 6.885], [1.049, 0.831, 8.024], [6.525, 7.574, 12.216], [5.643, 7.14, 6.231], [7.098, 10.354, 5.956], [4.794, 2.508, 10.8], [4.06, 8.675, 10.278], [0.276, 7.023, 7.56], [9.546, 10.478, 11.298], [6.142, 3.568, 13.029], [0.213, 2.973, 9.29], [8.124, 0.929, 5.294], [9.36, 7.253, 11.341], [3.661, 5.218, 17.928], [0.33, 1.908, 23.275], [0.33, 7.163, 23.273], [5.583, 3.061, 23.697], [2.09, 10.287, 19.967], [3.981, 0.812, 19.526], [9.084, 8.312, 23.698], [9.081, 9.748, 22.17], [0.186, 0.743, 19.592], [9.198, 9.878, 19.989], [2.075, 8.31, 23.7], [7.33, 7.164, 23.278], [7.33, 0.659, 21.689], [3.83, 0.658, 21.687], [2.08, 4.497, 22.177], [5.581, 8.312, 23.706], [9.081, 5.87, 23.647], [3.398, 2.645, 19.066], [5.461, 4.721, 19.976], [9.032, 0.905, 14.609], [2.754, 3.841, 14.697], [2.226, 8.78, 18.138], [7.336, 0.456, 19.364], [8.82, 7.15, 19.262], [7.334, 3.385, 21.882], [3.83, 5.91, 21.692], [0.333, 5.901, 21.694], [7.01, 9.109, 18.303], [0.332, 3.376, 21.884], [3.83, 7.161, 23.278], [5.577, 0.621, 23.644], [2.079, 9.746, 22.168], [6.088, 1.459, 15.603], [0.33, 8.625, 21.875], [2.083, 5.868, 23.648], [5.582, 4.501, 22.172], [5.308, 9.203, 15.845], [3.83, 6.237, 19.65], [5.85, 1.632, 18.719], [5.58, 9.749, 22.174], [9.084, 4.499, 22.176], [7.282, 5.804, 19.541], [3.081, 0.136, 14.546], [9.106, 4.772, 20.081], [2.096, 3.846, 17.926], [5.786, 7.27, 19.975], [2.078, 3.058, 23.705], [8.891, 1.926, 19.578], [3.831, 3.384, 21.887], [1.999, 4.852, 19.942], [2.388, 7.769, 16.335], [4.342, 0.457, 15.9], [0.166, 4.992, 18.04], [9.079, 0.618, 23.642], [3.831, 8.632, 21.889], [0.33, 0.652, 21.69], [7.355, 4.304, 18.138], [0.614, 2.318, 18.268], [7.329, 5.911, 21.694], [3.301, 2.776, 16.446], [9.195, 8.767, 17.971], [9.081, 3.06, 23.702], [5.578, 5.87, 23.646], [5.544, 10.071, 20.102], [7.331, 1.915, 23.271], [0.301, 6.235, 19.625], [7.33, 8.632, 21.887], [2.079, 0.616, 23.64], [3.829, 1.911, 23.273], [9.192, 3.509, 18.333], [3.442, 10.497, 17.734], [9.22, 8.139, 16.127], [4.226, 5.076, 15.038], [0.519, 10.081, 17.889], [5.667, 7.076, 13.488], [2.16, 7.422, 19.735], [8.568, 0.24, 17.492], [5.23, 3.556, 17.944], [1.494, 4.656, 16.03], [9.038, 2.966, 16.434], [4.573, 5.37, 12.692], [4.586, 7.118, 15.819], [0.542, 6.641, 16.104], [7.436, 9.876, 15.485], [6.274, 6.736, 17.565], [3.736, 2.664, 13.276], [0.021, 0.646, 12.443], [7.539, 2.79, 14.599], [2.323, 0.809, 12.575], [10.385, 1.213, 16.331], [0.45, 7.603, 18.058]]}, "structure_after_r2SCAN": {"cell_angstrom": [10.5, 10.5, 29.0], "elements": "O O O O O O Si O O O O Si O Si O O O O O O Si Si O O O Si O O Si Si O O Si O O O Si Si O O O Si O Si O Si O O O O O Si Si Si O O Si Si O Si O Si O Si O O O Si O O O Si O Hf Hf O O Hf O Hf Hf O O Hf O O Hf O O O O O Hf Hf Hf O O O O O O Hf O Hf O O O Hf O Hf O Hf Hf Hf O O Hf O O O O O O Hf O O O O O O O O Hf O O O Hf Hf O O Hf Hf O O O O O O O Tb O O Ca Tb Tb Ca O O O Tb Tb Tb O", "tags": "0111001010010010101010111001010000101100101101000110011100100100110111011222112211222222211111112221222212221112211111212111122211211221212221111111111111111111111", "positions_angstrom": [[5.513, 0.102, 5.607], [9.627, 0.437, 9.665], [2.25, 5.425, 12.875], [5.996, 7.226, 10.735], [1.048, 9.253, 6.371], [4.401, 6.578, 8.496], [4.308, 3.677, 9.725], [0.268, 1.223, 5.566], [6.365, 9.336, 12.416], [9.171, 1.807, 7.552], [7.974, 6.078, 5.438], [6.725, 0.213, 11.661], [6.774, 4.021, 6.416], [9.333, 6.546, 8.18], [8.29, 0.333, 11.819], [2.059, 8.61, 8.684], [9.918, 8.84, 11.269], [5.366, 3.629, 8.498], [9.296, 6.717, 9.805], [2.837, 3.448, 9.058], [5.061, 7.719, 9.452], [8.251, 4.642, 6.217], [4.281, 4.975, 10.598], [8.069, 7.279, 12.204], [6.1, 1.333, 12.665], [6.03, 10.327, 8.621], [4.247, 4.987, 6.453], [6.313, 0.231, 10.134], [10.263, 1.562, 8.705], [2.443, 8.718, 10.245], [8.074, 7.434, 7.625], [4.642, 2.486, 6.199], [9.298, 1.867, 5.932], [9.106, 3.44, 5.495], [0.814, 2.374, 14.019], [2.879, 0.58, 6.106], [5.664, 8.485, 18.409], [1.422, 6.027, 11.628], [4.71, 0.629, 8.081], [7.489, 8.835, 5.511], [9.025, 3.232, 12.743], [4.408, 0.924, 6.491], [-0.052, 6.452, 12.247], [9.952, 2.04, 13.157], [7.22, 0.104, 7.568], [5.167, 2.677, 12.331], [5.75, 8.758, 8.384], [9.016, 5.047, 7.606], [2.831, 7.26, 6.55], [1.87, 2.902, 11.482], [1.962, 10.043, 10.938], [1.318, 0.357, 6.487], [1.547, 7.996, 7.277], [1.547, 3.565, 10.064], [2.073, 7.414, 11.141], [1.176, 5.131, 10.318], [7.268, 7.373, 6.192], [4.265, 6.544, 6.874], [4.074, 8.277, 17.893], [5.257, 3.793, 6.885], [1.049, 0.831, 8.024], [6.526, 7.732, 12.21], [5.643, 7.14, 6.231], [7.098, 10.354, 5.956], [4.696, 2.439, 10.796], [4.062, 8.675, 10.282], [0.276, 7.023, 7.56], [9.704, 10.423, 11.161], [6.071, 3.906, 12.803], [0.204, 2.913, 9.418], [8.124, 0.929, 5.294], [9.414, 7.291, 11.312], [3.563, 5.416, 17.429], [0.203, 2.067, 22.754], [0.204, 7.322, 22.752], [5.456, 3.22, 23.176], [1.966, 10.441, 19.489], [3.847, 1.035, 19.045], [8.957, 8.472, 23.177], [8.954, 9.907, 21.648], [0.072, 0.933, 19.098], [9.09, 10.067, 19.489], [1.948, 8.47, 23.178], [7.203, 7.323, 22.757], [7.203, 0.818, 21.168], [3.703, 0.818, 21.166], [1.954, 4.656, 21.655], [5.454, 8.471, 23.185], [8.954, 6.029, 23.126], [3.28, 2.825, 18.597], [5.348, 4.919, 19.496], [8.989, 1.156, 14.227], [2.679, 4.01, 14.349], [2.098, 8.949, 17.682], [7.277, 0.676, 18.8], [8.727, 7.358, 18.808], [7.207, 3.544, 21.361], [3.704, 6.069, 21.17], [0.207, 6.061, 21.173], [6.988, 9.32, 17.85], [0.205, 3.535, 21.363], [3.703, 7.32, 22.757], [5.451, 0.78, 23.122], [1.952, 9.905, 21.647], [5.764, 2.177, 15.597], [0.204, 8.785, 21.354], [1.956, 6.028, 23.127], [5.455, 4.66, 21.651], [5.212, 9.598, 15.368], [3.754, 6.414, 19.152], [5.706, 1.846, 18.432], [5.453, 9.908, 21.653], [8.957, 4.658, 21.654], [7.088, 6.044, 18.996], [2.643, 0.285, 14.437], [8.958, 4.964, 19.573], [1.97, 4.061, 17.508], [5.606, 7.472, 19.709], [1.952, 3.217, 23.184], [8.765, 2.113, 19.08], [3.704, 3.543, 21.366], [1.882, 5.014, 19.459], [2.314, 7.919, 15.912], [4.152, 0.777, 15.504], [0.03, 5.193, 17.554], [8.952, 0.777, 23.121], [3.704, 8.791, 21.368], [0.203, 0.811, 21.169], [7.224, 4.534, 17.577], [0.49, 2.538, 17.866], [7.202, 6.07, 21.173], [3.02, 2.878, 16.085], [9.084, 8.956, 17.491], [8.954, 3.219, 23.18], [5.452, 6.029, 23.125], [5.399, 9.997, 19.437], [7.204, 2.074, 22.75], [0.152, 6.438, 19.122], [7.203, 8.792, 21.366], [1.952, 0.775, 23.119], [3.703, 2.07, 22.751], [9.062, 3.729, 17.857], [3.329, 10.716, 17.283], [9.074, 8.311, 15.631], [4.193, 5.196, 14.8], [0.417, 10.269, 17.422], [5.781, 7.202, 13.526], [2.019, 7.569, 19.243], [8.489, 0.46, 16.993], [5.12, 3.624, 17.231], [1.41, 4.858, 15.61], [9.039, 3.21, 15.957], [4.592, 5.654, 12.522], [4.532, 7.307, 15.66], [0.454, 6.832, 15.559], [7.421, 9.881, 14.93], [6.117, 7.097, 17.397], [3.89, 2.527, 13.344], [0.09, 0.891, 12.153], [7.488, 2.999, 14.314], [2.326, 1.035, 12.411], [10.425, 1.424, 15.887], [0.326, 7.798, 17.542]]}, "notes_on_the_results": {"known_limit": "Where our DFT code holds a lanthanide's 4f shell in the core, it uses pslibrary's PAW files with an added f projector. That projector was set by agreement with VASP, so a repeat in VASP isn't wholly independent. "}, "run_times": ["melt and quench of 2 cells with the learned potential PET-MAD, 64 runs (163 atoms): 2,043 to 5,479 s each on 4 vCPUs (AMD EPYC, Intel Xeon).", "r²SCAN relaxation in our DFT code, 127 runs (163 atoms): 131 to 1,026 s each on 16 vCPUs (AMD EPYC, Intel Xeon).", "HSE06 single point in our DFT code, 4 runs (163 atoms): 568 to 912 s each on 16 vCPUs (AMD EPYC, Intel Xeon)."]}